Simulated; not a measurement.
{"formula": "SnV2Cl6", "space_group": "C2/m", "property": "relaxed structure and formation energy", "method": {"name": "r²SCAN+U+rVV10 (U = 1 eV on V)", "program": "dft", "known_error": "On oxides and halides with a U in our tests, it missed measured formation enthalpies by 0.03 eV per atom and volumes by 2% on average. Its competing phases and elements may have used any of our builds. Put on one zero, their energies agreed within 0.13 meV per atom in nine of ten, but about one magnetic run in fifty ended in another state."}, "notes": ["A learned potential took the relaxation's first steps, and DFT finished it. No distortion of lower symmetry was looked for, except any that an order of spins or orbitals brings, so the crystal may be unstable against one.", "The values with spin–orbit coupling rest on a further run, with no atom moved and the spins started along c. All the others leave it out.", "The hull is built from a list of measured and predicted phases of these elements, in the same method. Most of those were relaxed by a learned potential and then loosely by DFT, which in a few left the potential's cell as it was.", "The energies of the metals with a U, and of O₂, F₂ and Cl₂, each have a shift that is fitted to measured formation enthalpies.", "A label such as Cl1 counts that element's sites, in the structure's order.", "The formation energy is relative to grey Sn, V's fitted energy and Cl₂'s fitted energy.", "Our list of phases has no other structure of this formula, so none was compared.", "In our tests on five chlorides and bromides, the gap in r²SCAN with a U was up to 1.5 eV too narrow.", "r²SCAN+U+rVV10 can choose the wrong magnetic order, or give one to a crystal that really has none."], "values": {"formation_energy_eV_per_atom": -1.402, "energy_above_hull_meV_per_atom": 61, "band_gap_eV": 2.25, "gap_is_direct": false, "least_direct_gap_eV": 2.42, "density_g_per_cm3": 3.26, "volume_Å3_per_atom": 24.55, "magnetic_order": "antiferromagnetic", "kind_of_order_is_decided_in_this_method": true, "net_moment_μB_per_formula_unit": 0.0, "formation_energy_with_spin_orbit_eV_per_atom": -1.398, "band_gap_with_spin_orbit_eV": 2.22, "dimensions_of_bonding": 2, "is_polar": false, "nearest_neighbours_Å": {"V–Cl": 2.49, "Sn–Cl": 2.81}, "neighbours": {"Sn": "6 Cl (4 at 2.81 and 2 at 2.85 Å) [SnCl₆ octahedron, angles 78 to 102°]", "V": "6 Cl (1 at 2.49, 1 at 2.50 and 4 at 2.52 Å) [VCl₆ octahedron, angles 84 to 96°]", "Cl1": "2 V at 2.52 Å (96° apart) and 1 Sn at 2.85 Å", "Cl2": "3 V (1 at 2.49 and 2 at 2.52 Å)", "Cl3": "1 V at 2.50 Å and 2 Sn at 2.81 Å"}, "shortest_distances_of_other_pairs_Å": {"V–V": 3.59, "Sn–Sn": 3.74, "Sn–V": 3.96}, "lowest_mixture_of_other_formulas": [{"formula": "VCl2", "space_group": "P-3m1", "share_of_atoms": 0.667, "formation_energy_eV_per_atom": -1.623, "structure_is_from": "the Materials Project"}, {"formula": "SnCl2", "space_group": "Pnma", "share_of_atoms": 0.333, "formation_energy_eV_per_atom": -1.144, "structure_is_from": "the Materials Project"}], "energy_above_that_mixture_meV_per_atom": 61}, "structure": {"cell": {"a": 13.605, "b": 3.743, "c": 8.847, "beta": 101.32}, "sites": [["Sn", "2a", 0, 0, 0], ["V", "4i", 0.3249, 0, 0.6538], ["Cl", "4i", 0.0489, 0, 0.3283], ["Cl", "4i", 0.3015, 0, 0.367], ["Cl", "4i", 0.3429, 0, 0.9402]], "relaxed_in": "r²SCAN+U+rVV10 (U = 1 eV on V)", "before_relaxation": {"source": "a calculated one from the Alexandria database", "space_group": "C2/m", "cell": {"a": 14.016, "b": 3.782, "c": 9.751, "beta": 107.52}, "sites": [["Sn", "2a", 0, 0, 0], ["V", "4i", 0.327, 0, 0.6558], ["Cl", "4i", 0.0491, 0, 0.3084], ["Cl", "4i", 0.2973, 0, 0.3912], ["Cl", "4i", 0.3413, 0, 0.9168]]}}, "notes_on_the_results": {"notes": ["Through its 6 Cl, Sn shares edges with 2 Sn and 4 V. Through its 6 Cl, V shares edges with 2 Sn and 4 V.", "The strongest bonds, judged by their lengths, form layers, and the shortest contact between those is Cl–Cl at 3.47 Å.", "Occupations of the d shells' natural orbitals, out of 1 for each spin, with U = 1 eV on V: V, majority 0.99 × 3, 0.16, 0.15 and minority 0.13, 0.12, 0.04, 0.03 × 2.", "The band gap is indirect, from the zone-boundary point k = (1, 0, −0.5) to a point near k = (0.05, 0.43, 0.06). The least direct gap lies at a point near k = (0.02, 0.42, 0.49). Here k is in the reciprocal axes of the conventional cell."]}, "run_times": {"relaxation_and_ground_state": ["The learned potential PET-OMat, first guess at the structure, which DFT may not use (9 atoms): 8 s on 4 vCPUs (AMD EPYC).", "r²SCAN+U+rVV10 single point, 12 runs: from 7 s (9 atoms, 36 k-points, light settings) to 26 s (18 atoms, 20 k-points, spin-polarised, light settings) on 4 vCPUs (Intel Xeon), summing to 3.5 min.", "r²SCAN+U+rVV10 single point, 10 runs (spin-polarised, light settings): from 5 s (9 atoms, 96 k-points) to 11 s (18 atoms, 48 k-points) on 16 vCPUs, summing to 84 s.", "r²SCAN+U+rVV10 relaxation, 5 runs (9 atoms, spin-polarised): from 8 s (48 k-points, 2 steps) to 18 s (48 k-points, 7 steps) on 16 vCPUs (Intel Xeon), summing to 71 s.", "r²SCAN+U+rVV10 single point with band energies, 3 runs (9 atoms, 200 k-points, spin-polarised): from 19 s (bands at 41 k-points) to 27 s (bands at 89 k-points) on 16 vCPUs (Intel Xeon), summing to 66 s.", "r²SCAN+U+rVV10 single point with band energies (9 atoms, 36 k-points, bands at 12 k-points, spin-polarised): 27 s on 4 vCPUs (Intel Xeon).", "r²SCAN+U+rVV10+SOC single point with band energies (9 atoms, 36 k-points, bands at 12 k-points): 20 s on 16 vCPUs (Intel Xeon).", "Together these used 80 vCPU-minutes."]}}